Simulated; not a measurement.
{"formula": "Hf3AuCN", "space_group": "P-3m1", "property": "Bader charges", "method": {"name": "r²SCAN, with Bader's analysis of the density", "program": "our DFT code", "known_error": "In our tests on over 100 crystals, our DFT code's and VASP's mean charges of an element differed by 0.01 e in the median, and by about 0.3 e at most, in perchlorates, where our DFT code's match a calculation with all the electrons."}, "notes": ["Sites are numbered by element in the order of the structure's list, and are given only where an element's atoms differ by 0.05 e or more.", "A Bader charge is not an oxidation state: in a salt it's usually smaller, and in an alloy it also counts how the atoms share the space.", "Our own script averages the atoms' charges, and gives any maximum of the density on a bond between two like atoms of a non-metal or metalloid to those atoms.", "Electrons between the atoms, as in an electride, count as an atom's unless the density has a maximum there.", "The values leave out spin–orbit coupling."], "values": {"mean_charges_e": {"Hf": 1.89, "Au": -1.49, "C": -2.17, "N": -2.0}, "charges_of_unlike_sites_e": {"Hf1": 1.98, "Hf2": 1.98, "Hf3": 1.82, "Hf4": 1.86}, "mean_basin_volumes_Å3": {"Hf": 12.3, "Au": 25.5, "C": 13.8, "N": 12.3}}, "structure": {"cell": {"a": 3.271, "c": 19.113}, "sites": [["Hf", "1a", 0, 0, 0], ["Hf", "1b", 0, 0, 0.5], ["Hf", "2d", "1/3", "2/3", 0.133], ["Hf", "2d", "1/3", "2/3", 0.3643], ["Au", "2c", 0, 0, 0.2462], ["C", "2d", "1/3", "2/3", 0.5725], ["N", "2d", "1/3", "2/3", 0.9323]], "relaxed_in": "r²SCAN", "starting_structure": "a calculated one from the Open Quantum Materials Database"}, "ground_state": {"method": "r²SCAN", "program": "our DFT code", "energy_above_hull_meV_per_atom": 85, "magnetic_order": "none"}, "run_times": {"this_property": ["Our DFT code, r²SCAN single point with Bader charges (12 atoms, 576 k-points): 71 s on 4 vCPUs (Intel Xeon)."]}}